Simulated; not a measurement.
{"formula": "ScGe", "space_group": "Cmcm", "property": "Raman spectrum", "method": {"name": "harmonic modes at Γ, from force constants by perturbation theory in r²SCAN", "program": "The DFT code, with our own scripts for the modes and their symmetries", "known_error": "In our tests on 8 metals, half of 23 measured Raman lines were met within 2.1%, but three were 13 to 15% off."}, "notes": ["The lines' areas aren't calculated.", "The k-points can move a metal's low modes far: in our tests a denser mesh raised one by half in one metal, and made a large imaginary one real in another."], "caution": "Some of these results are doubtful; see the notes after them.", "structure": {"cell": {"a": 4.013, "b": 10.085, "c": 3.767}, "sites": [["Sc", "4c", 0, 0.1364, 0.25], ["Ge", "4c", 0, 0.4102, 0.25]], "relaxed_in": "r²SCAN", "starting_structure": "a calculated one from the Materials Project"}, "values": {"lines_allowed_by_symmetry": 6, "strongest_line_cm-1": null, "strongest_line_percent_of_area": null, "strongest_line_efficiency_1e-9_per_cm_per_sr": null, "total_efficiency_1e-9_per_cm_per_sr": null, "lines": [{"frequency_cm-1": 118, "symmetry": "B1g", "kinetic_energy_and_motion": "Ge 79%, Sc 21%"}, {"frequency_cm-1": 162, "symmetry": "B3g", "kinetic_energy_and_motion": "Ge 63%, Sc 37%; stretches Ge–Ge"}, {"frequency_cm-1": 171, "symmetry": "Ag", "kinetic_energy_and_motion": "Ge 59%, Sc 41%; stretches Ge–Ge"}, {"frequency_cm-1": 248, "symmetry": "B3g", "kinetic_energy_and_motion": "Sc 63%, Ge 37%"}, {"frequency_cm-1": 261, "symmetry": "Ag", "kinetic_energy_and_motion": "Sc 59%, Ge 41%; stretches Sc–Ge"}, {"frequency_cm-1": 269, "symmetry": "B1g", "kinetic_energy_and_motion": "Sc 79%, Ge 21%; stretches Sc–Ge"}], "optical_modes_by_where_symmetry_allows_them": {"Raman": "2Ag + 2B1g + 2B3g", "infrared": "B1u + B2u + B3u"}}, "ground_state": {"method": "r²SCAN", "program": "dft", "energy_above_hull_meV_per_atom": 0, "magnetic_order": "none"}, "notes_on_the_results": {"notes": ["In r²SCAN the crystal has no gap, so any laser would be in resonance.", "A separate calculation of its harmonic spectrum, by frozen waves, found no imaginary mode at its own wavevectors."]}, "run_times": {"this_property": ["r²SCAN DFPT Γ-point phonons with their ground state (4 atoms, 2,646 k-points): 3.2 min on 16 vCPUs (AMD EPYC)."]}}